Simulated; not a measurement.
{"series": "Responses to fields and strains: ZrO2 with 2 Ba on cation sites and 2 anion vacancies, in a cell of 32 formula units, as a (111) film", "what_changes": "the strain", "about": "These values are gathered from the members' own records, and the series may have further members that aren't given here. A pair of members is compared in the methods that have both. The methods disagree on it if two put it in opposite orders, each by more than any stated margin, and it's otherwise too close to tell if one is within that margin. Signs are counted likewise. A percentage is null where the mean size is within the margin. Agreement between methods doesn't show that they're right.", "quantities": [{"quantity": "the polar phase's static permittivity normal to the film", "methods_and_checks": ["DFT, for one domain at 0 K, from structures that the learned potential PET-MAD proposed. Each functional has its own relaxations. Against measurements, the static permittivity of stress-free cells in r²SCAN+rVV10 had errors of −31 to +145% (8 values) in HfO2 and its alloys and −11 to +27% (6 values) in ZrO2 and its alloys."], "members": [{"member": "-2%", "r²SCAN+rVV10": 28.6, "r²SCAN": 29.9, "PBEsol": 32.1, "LDA": 27.1}, {"member": "0%", "r²SCAN+rVV10": 26.7, "r²SCAN": 28.2, "PBEsol": 28.6, "LDA": 26.3}, {"member": "2%", "note": "In every method the polar cell lies 32 to 37% of the way from the pure phase to the tetragonal phase, so its piezoelectric constants can be far from an undistorted one's.", "r²SCAN+rVV10": 38.0, "r²SCAN": 33.1, "PBEsol": 32.0, "LDA": 29.6}], "agreement": {"margin": 0.3, "all methods": {"on_each_member's_sign": {"agree": 3, "disagree": 0}, "on_each_pair's_order": {"agree": 2, "disagree": 0, "too_close_to_tell": 1}}, "r²SCAN against r²SCAN+rVV10": {"on_each_member's_sign": {"agree": 3, "disagree": 0}, "on_each_pair's_order": {"agree": 3, "disagree": 0}, "mean_difference": -0.7, "mean_absolute_difference_as_percent_of_the_mean_size": 8.3, "mean_absolute_difference_in_changes_between_members_as_percent_of_their_mean_size": 56.6}, "PBEsol against r²SCAN+rVV10": {"on_each_member's_sign": {"agree": 3, "disagree": 0}, "on_each_pair's_order": {"agree": 2, "disagree": 0, "too_close_to_tell": 1}, "mean_difference": -0.2, "mean_absolute_difference_as_percent_of_the_mean_size": 12.2, "mean_absolute_difference_in_changes_between_members_as_percent_of_their_mean_size": 84.1}, "LDA against r²SCAN+rVV10": {"on_each_member's_sign": {"agree": 3, "disagree": 0}, "on_each_pair's_order": {"agree": 3, "disagree": 0}, "mean_difference": -3.43, "mean_absolute_difference_as_percent_of_the_mean_size": 11.0, "mean_absolute_difference_in_changes_between_members_as_percent_of_their_mean_size": 70.8}}}, {"quantity": "the polar phase's e33, in C/m²", "methods_and_checks": ["DFT, for one domain at 0 K, from structures that the learned potential PET-MAD proposed. Each functional has its own relaxations. Signs are for an axis along the polarisation, as counted from the fluorite structure. This quantity wasn't checked against measurements in HfO2 or ZrO2."], "members": [{"member": "-2%", "r²SCAN": -2.26, "PBEsol": -2.93, "LDA": -3.01}, {"member": "0%", "r²SCAN": -1.57, "PBEsol": -1.7, "LDA": -1.99}, {"member": "2%", "note": "In every method the polar cell lies 32 to 37% of the way from the pure phase to the tetragonal phase, so its piezoelectric constants can be far from an undistorted one's.", "r²SCAN": -2.08, "PBEsol": -1.97, "LDA": -1.77}]}, {"quantity": "the polar phase's d33 with its plane clamped, in pm/V", "methods_and_checks": ["DFT, for one domain at 0 K, from structures that the learned potential PET-MAD proposed. Each functional has its own relaxations. Signs are for an axis along the polarisation, as counted from the fluorite structure. This quantity wasn't checked against measurements in HfO2 or ZrO2."], "members": [{"member": "-2%", "r²SCAN": -12.11, "PBEsol": -16.48, "LDA": -8.8}, {"member": "0%", "r²SCAN": -6.15, "PBEsol": -5.37, "LDA": -4.26}, {"member": "2%", "note": "In every method the polar cell lies 32 to 37% of the way from the pure phase to the tetragonal phase, so its piezoelectric constants can be far from an undistorted one's.", "r²SCAN": 1.56, "PBEsol": 0.55, "LDA": 0.23}]}, {"quantity": "the tetragonal phase's static permittivity normal to the film, with its fourfold axis at about 55° to the film's normal", "methods_and_checks": ["DFT, for one domain at 0 K, from structures that the learned potential PET-MAD proposed. Each functional has its own relaxations. Against measurements, the static permittivity of stress-free cells in r²SCAN+rVV10 had errors of −31 to +145% (8 values) in HfO2 and its alloys and −11 to +27% (6 values) in ZrO2 and its alloys."], "members": [{"member": "-2%", "note": "In every method the tetragonal cell has distorted with the cell's own period, and only 22 to 62% of the Hf and Zr that could have eight bonds keep them. That can halve its permittivity.", "r²SCAN": 32.2, "PBEsol": 35.8, "LDA": 35.4}, {"member": "0%", "note": "In every method the tetragonal cell has distorted with the cell's own period, and only 40 to 49% of the Hf and Zr that could have eight bonds keep them. That can halve its permittivity.", "r²SCAN+rVV10": 29.3, "r²SCAN": 30.7, "PBEsol": 30.4, "LDA": 28.5}, {"member": "2%", "note": "In every method the tetragonal cell has distorted with the cell's own period, and only 22 to 44% of the Hf and Zr that could have eight bonds keep them. That can halve its permittivity.", "r²SCAN+rVV10": 28.9, "r²SCAN": 32.1, "PBEsol": 29.3, "LDA": 27.6}]}, {"quantity": "the monoclinic phase's static permittivity normal to the film, with its long axis (when stress-free) at about 55° to the film's normal, its twofold axis at about 55° to the film's normal and the normal within its obtuse angle", "methods_and_checks": ["DFT, for one domain at 0 K, from structures that the learned potential PET-MAD proposed. Each functional has its own relaxations. Against measurements, the static permittivity of stress-free cells in r²SCAN+rVV10 had errors of −31 to +145% (8 values) in HfO2 and its alloys and −11 to +27% (6 values) in ZrO2 and its alloys."], "members": [{"member": "0%", "note": "In every method the monoclinic cell lies 26 to 28% of the way from the pure phase to the polar phase, so its permittivity can be far from an undistorted one's.", "r²SCAN+rVV10": 24.7, "r²SCAN": 25.1, "PBEsol": 25.1, "LDA": 23.3}, {"member": "2%", "r²SCAN+rVV10": 22.6, "r²SCAN": 23.1, "PBEsol": 23.4, "LDA": 21.8}], "agreement": {"margin": 0.2, "all methods": {"on_each_member's_sign": {"agree": 2, "disagree": 0}, "on_each_pair's_order": {"agree": 1, "disagree": 0}}, "r²SCAN against r²SCAN+rVV10": {"on_each_member's_sign": {"agree": 2, "disagree": 0}, "on_each_pair's_order": {"agree": 1, "disagree": 0}, "mean_difference": 0.45, "mean_absolute_difference_as_percent_of_the_mean_size": 1.9, "mean_absolute_difference_in_changes_between_members_as_percent_of_their_mean_size": 4.8}, "PBEsol against r²SCAN+rVV10": {"on_each_member's_sign": {"agree": 2, "disagree": 0}, "on_each_pair's_order": {"agree": 1, "disagree": 0}, "mean_difference": 0.6, "mean_absolute_difference_as_percent_of_the_mean_size": 2.5, "mean_absolute_difference_in_changes_between_members_as_percent_of_their_mean_size": 19.0}, "LDA against r²SCAN+rVV10": {"on_each_member's_sign": {"agree": 2, "disagree": 0}, "on_each_pair's_order": {"agree": 1, "disagree": 0}, "mean_difference": -1.1, "mean_absolute_difference_as_percent_of_the_mean_size": 4.7, "mean_absolute_difference_in_changes_between_members_as_percent_of_their_mean_size": 28.6}}}]}